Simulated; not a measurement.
{"formula": "SrRu4Sn6", "space_group": "I-42m", "property": "electric field gradients and quadrupole couplings", "method": {"name": "r²SCAN", "program": "dft", "known_error": "In our tests on 74 crystals, 83 quadrupole couplings of various elements lay typically 10% from the measured ones, and within 25% four times in five, though small ones can be far off."}, "notes": ["The gradients are for atoms at rest. Vzz is the tensor's principal value of largest size. A coupling is the size of eQVzz/h, for the isotope's tabulated quadrupole moment Q (Stone, IAEA, INDC(NDS)-0833, 2021). A site's number counts its element's sites in the structure's order.", "Spin–orbit coupling is left out, which can move the gradients at and beside Sn. In our tests it moved some heavy elements' by next to nothing, and Bi's in Bi₂Se₃ by over half."], "caution": "Some of these results are doubtful; see the notes after them.", "values": {"sites": {"Sr": {"Vzz_1e21_V_per_m2": 7.9, "asymmetry": 0.0, "isotope": "87Sr", "quadrupole_coupling_size_MHz": 58.3, "highest_NQR_line_MHz": 9.71}, "Ru": {"Vzz_1e21_V_per_m2": 5.19, "asymmetry": 0.0, "Vzz_axis": "at 77° to its shortest bond (to Sn)", "isotope": "101Ru", "quadrupole_coupling_size_MHz": 57.8, "highest_NQR_line_MHz": 17.3}, "Sn1": {"Vzz_1e21_V_per_m2": 19.1, "asymmetry": 0.78}, "Sn2": {"Vzz_1e21_V_per_m2": -28.3, "asymmetry": 0.19}}}, "structure": {"cell": {"a": 6.95, "c": 9.82}, "sites": [["Sr", "2a", 0, 0, 0], ["Ru", "8i", 0.163, 0.163, 0.4171], ["Sn", "4c", 0, 0.5, 0], ["Sn", "8i", 0.1822, 0.1822, 0.7052]], "relaxed_in": "r²SCAN", "starting_structure": "a calculated one, made by putting other elements into a structure from the Materials Project or the Crystallography Open Database and relaxing it with the learned potential PET-OMat"}, "ground_state": {"method": "r²SCAN", "program": "dft", "energy_above_hull_meV_per_atom": 0, "magnetic_order": "none"}, "notes_on_the_results": {"notes": ["Among the atoms of Ru, Vzz lies along 4 different directions.", "By Löwdin's projections, Ru's d orbitals hold 7.57 electrons, and dxy + dx²−y² − (dxz + dyz)/2 − dz² is −0.06, with z along the axis of Vzz. These counts move charge from anions to cations, so they compare only between sites with like neighbours, and to about 0.03 electron. A positive imbalance makes Vzz more positive, but uneven p orbitals, which aren't counted, often outweigh it.", "At Sr, Sn1 and Sn2, a coarser mesh of k-points may change the gradient by up to a quarter, or by 0.04 × 10²¹ V/m² where it is small."]}, "run_times": {"this_property": ["r²SCAN single point with electric field gradients (11 atoms, 9×9×9 k-mesh): 17 s on 16 vCPUs (AMD EPYC).", "r²SCAN single point with electric field gradients (11 atoms, 7×7×7 k-mesh): 34 s on 4 vCPUs (AMD EPYC).", "r²SCAN single point (11 atoms, 7×7×7 k-mesh): 47 s on 4 vCPUs (AMD EPYC).", "Together these used 9.9 vCPU-minutes."]}}